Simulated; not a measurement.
{"formula": "Mg2Ag2Zn", "space_group": "C2/m", "property": "plasma frequency and Fermi velocity", "method": {"name": "r²SCAN", "program": "The DFT code and BoltzTraP2 26.3.1", "known_error": "In our tests on 28 metals, its plasma frequencies missed the measured ones by 13% in the median and were mostly too high, most of all in the magnets Fe and FeSn, at 1.7 and 2.6 times the measured."}, "notes": ["BoltzTraP2 interpolated the bands from 2664 irreducible k-points. The sums over the Fermi surface are at 300 K, without spin–orbit coupling. The plasma frequency is Drude's, unscreened. All electrons are taken to have one mean free path λ, which isn't calculated. Correlations that make electrons heavier are left out."], "values": {"plasma_frequency_eV": 7.51, "rms_fermi_velocity_1e5_m_per_s": 12.1, "resistivity_times_mean_free_path_1e-16_ohm_m2": 11.0, "lowest_plasma_frequency_eV": 6.92, "highest_plasma_frequency_eV": 7.98, "resistivity_times_mean_free_path_along_best_axis_1e-16_ohm_m2": 9.73, "resistivity_times_mean_free_path_along_worst_axis_1e-16_ohm_m2": 12.7}, "structure": {"cell": {"a": 9.881, "b": 4.562, "c": 8.16, "beta": 106.89}, "sites": [["Mg", "4i", 0.0512, 0, 0.3514], ["Mg", "4i", 0.1627, 0, 0.0481], ["Ag", "4i", 0.3501, 0, 0.4332], ["Ag", "4i", 0.464, 0, 0.1503], ["Zn", "4i", 0.2542, 0, 0.7259]], "relaxed_in": "r²SCAN", "starting_structure": "a calculated one from the Alexandria database"}, "ground_state": {"method": "r²SCAN", "program": "dft", "energy_above_hull_meV_per_atom": 75, "magnetic_order": "none"}, "notes_on_the_results": {"notes": ["The plasma frequency is 7.98 eV along b, 7.58 at 5° from c and 6.92 at 5° from the normal to the bc plane, with a root mean square of 7.51. On their own k-mesh, these sums have 0.26 states per eV and atom at the Fermi level.", "The resistivity times λ is 9.73 × 10⁻¹⁶ Ω m² along b, 10.9 at 6° from c and 12.7 at 6° from the normal to the bc plane, with a harmonic mean of 11.0."]}, "run_times": {"this_property": ["r²SCAN single point with band energies, 9 runs (10 atoms, 288 k-points): from 12 s (bands at 113 k-points) to 39 s (bands at 320 k-points) on 16 vCPUs, summing to 3.1 min.", "BoltzTraP2, band interpolation and Boltzmann transport, 4 runs (10 atoms): from 11 s (5 bands, 113 irreducible k-points) to 38 s (6 bands, 2,664 irreducible k-points) on 4 vCPUs (Intel Xeon), summing to 75 s.", "Together these used 54 vCPU-minutes."]}}